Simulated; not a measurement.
{"formula": "Ca3Mo2Si3O12", "space_group": "Ia-3d", "property": "electronic permittivity and Born charges", "method": {"name": "HSE06 perturbation theory, with the ions held, on the structure from r²SCAN+U (U = 2.7 eV on Mo), in its magnetic order", "program": "dft", "known_error": "In our tests of HSE06 on 15 magnetic insulators, beside four in which it gave no value or didn't finish, the electronic permittivity was typically 6% from the measured one, and no crystal's mean error was much over 10%, except in two compounds of Eu, whose values were 20 and 51% too high, but no tested crystal had a moment on a 4d or 5d metal."}, "notes": ["The indices and the reflectance, at normal incidence, hold well below the gap and above the vibrations, and the polarisability is by Clausius and Mossotti's relation.", "Tensors have x along a and y in the plane of a and b, and a Born tensor is that of the atom at its site's listed position, with a row for each direction of the field.", "The structure's stability wasn't tested in HSE06.", "The remaining notes are on the crystal's structure and ground state.", "The gap in r²SCAN+U may be too narrow, but a U on Mo or W can also open a gap in a crystal that is really a metal.", "r²SCAN+U can choose the wrong magnetic order, or give one to a crystal that really has none."], "structure": {"cell": {"a": 12.285}, "sites": [["Ca", "24c", 0.125, 0, 0.25], ["Mo", "16a", 0, 0, 0], ["Si", "24d", 0.375, 0, 0.25], ["O", "96h", 0.0409, 0.0518, 0.6599]], "relaxed_in": "r²SCAN+U (U = 2.7 eV on Mo)", "starting_structure": "a calculated one from the Alexandria database"}, "values": {"electronic_permittivity": 3.45, "refractive_index": 1.86, "principal_refractive_indices": [1.857, 1.857, 1.857], "birefringence": 0.0, "reflectance_below_the_gap": 0.09, "electronic_polarisability_Å3_per_formula_unit": 24.9, "electronic_permittivity_tensor": [[3.45, 0, 0], [0, 3.45, 0], [0, 0, 3.45]], "born_charges_e": [{"site": "Ca", "mean": 2.48, "tensor": [[2.56, 0, 0], [0, 2.44, 0.15], [0, 0.15, 2.44]]}, {"site": "Mo", "mean": 3.22, "tensor": [[3.22, -0.41, -0.22], [-0.22, 3.22, -0.41], [-0.41, -0.22, 3.22]]}, {"site": "Si", "mean": 3.5, "tensor": [[3.73, 0, 0], [0, 3.39, -0.52], [0, 0.52, 3.39]]}, {"site": "O", "mean": -2.03, "tensor": [[-1.81, 0.09, -0.49], [0.07, -1.53, -0.11], [-0.69, 0.14, -2.75]]}]}, "ground_state": {"method": "r²SCAN+U", "program": "dft", "energy_above_hull_meV_per_atom": 0, "magnetic_order": "antiferromagnetic"}, "run_times": {"this_property": ["HSE06 single point (80 atoms, 2×2×2 k-mesh, spin-polarised): 11 min on 16 vCPUs (AMD EPYC).", "HSE06 DFPT permittivity and Born charges with their ground state (80 atoms, 2×2×2 k-mesh, spin-polarised): 85 min on 32 vCPUs (AMD EPYC).", "Together these used 48 vCPU-hours."]}}